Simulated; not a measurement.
{"formula": "Cu2Si2AsP3", "space_group": "C2", "property": "relaxed structure and formation energy", "method": {"name": "r²SCAN", "program": "dft", "known_error": "On compounds other than oxides and halides in our tests, it missed measured formation enthalpies by 0.06 eV per atom and volumes by 1.6% on average. Its competing phases and elements may have used any of our builds. Put on one zero, their energies agreed within 0.13 meV per atom in nine of ten, but about one magnetic run in fifty ended in another state."}, "notes": ["A learned potential took the relaxation's first steps, and DFT finished it. No distortion of lower symmetry was looked for, except any that an order of spins or orbitals brings, so the crystal may be unstable against one.", "The hull is built from a list of measured and predicted phases of these elements, in the same method. Most of those were relaxed by a learned potential and then loosely by DFT, which in a few left the potential's cell as it was.", "In our tests the cohesive energies of 22 transition metals missed by 0.4 eV per atom on average, and a compound carries its elements' errors in proportion.", "The states at the Fermi level are averaged over about 0.1 eV.", "A label such as P1 counts that element's sites, in the structure's order.", "Our list of phases has no other structure of this formula, so none was compared."], "structure": {"cell": {"a": 11.664, "b": 5.186, "c": 5.449, "beta": 117.41}, "sites": [["Cu", "4c", 0.1345, 0, 0.8729], ["Si", "4c", 0.1252, 0.4818, 0.3816], ["As", "2a", 0, 0.7518, 0], ["P", "2b", 0, 0.2301, 0.5], ["P", "4c", 0.2494, 0.2357, 0.2558]], "relaxed_in": "r²SCAN", "before_relaxation": {"source": "a calculated one from the Open Quantum Materials Database", "space_group": "C2", "cell": {"a": 11.655, "b": 5.318, "c": 5.41, "beta": 116.89}, "sites": [["Cu", "4c", 0.1322, 0, 0.8707], ["Si", "4c", 0.1274, 0.4799, 0.3844], ["As", "2a", 0, 0.7445, 0], ["P", "2b", 0, 0.2334, 0.5], ["P", "4c", 0.25, 0.2338, 0.2531]]}}, "values": {"formation_energy_eV_per_atom": -0.143, "energy_above_hull_meV_per_atom": 67, "cohesive_energy_eV_per_atom": 3.91, "band_gap_eV": 0.0, "states_at_fermi_level_per_eV_per_atom": 0.52, "unenhanced_sommerfeld_coefficient_mJ_per_K2_per_mol_of_atoms": 1.23, "density_g_per_cm3": 3.99, "volume_Å3_per_atom": 18.29, "magnetic_order": "none", "dimensions_of_bonding": 3, "is_polar": true, "nearest_neighbours_Å": {"Cu–P": 2.25, "Si–P": 2.26, "Cu–As": 2.37}, "neighbours": {"Cu": "3 P at 2.25 Å and 1 As at 2.37 Å [CuP₃As tetrahedron, angles 102 to 116°]", "Si": "3 P at 2.26 Å and 1 As at 2.37 Å [SiP₃As tetrahedron]", "As": "2 Cu at 2.37 Å and 2 Si at 2.37 Å", "P1": "2 Cu at 2.25 Å and 2 Si at 2.26 Å", "P2": "2 Cu at 2.25 Å and 2 Si at 2.26 Å"}, "shortest_distances_of_other_pairs_Å": {"Cu–Cu": 3.53, "Cu–Si": 3.63, "Si–Si": 3.66}, "lowest_mixture_of_other_formulas": [{"formula": "CuSi2P3", "space_group": "Cc", "share_of_atoms": 0.698, "formation_energy_eV_per_atom": -0.275, "structure_is_from": "Alexandria"}, {"formula": "CuAs10", "space_group": "P-1", "share_of_atoms": 0.138, "formation_energy_eV_per_atom": -0.011, "structure_is_by_analogy": true}, {"formula": "Cu4Si", "space_group": "P2_13", "share_of_atoms": 0.086, "formation_energy_eV_per_atom": -0.081, "structure_is_from": "our own calculations"}, {"formula": "Cu2P", "space_group": "Fm-3m", "share_of_atoms": 0.078, "formation_energy_eV_per_atom": -0.123, "structure_is_from": "Alexandria"}], "energy_above_that_mixture_meV_per_atom": 67}, "notes_on_the_results": {"notes": ["Through its 1 As and 3 P, Cu shares corners with 4 Cu (Cu–P/As–Cu 103 to 116°) and 8 Si. Through its 1 As and 3 P, Si shares corners with 8 Cu and 4 Si (Si–P/As–Si 108 to 110°).", "The formation energy is relative to fcc Cu, diamond Si, black As (not its usual form) and black P (measured enthalpies usually start from red P or else from white P, which lies higher).", "No lower state came from starting with parallel or opposed spins."]}, "run_times": {"relaxation_and_ground_state": ["The learned potential PET-MAD, first guess at the structure, which DFT may not use (8 atoms): 17 s on 4 vCPUs (AMD EPYC).", "r²SCAN single point, 5 runs (8 atoms): from 15 s (72 k-points, spin-polarised) to 25 s (240 k-points, spin-polarised, light settings) on 4 vCPUs (AMD EPYC), summing to 94 s.", "r²SCAN single point, 6 runs: from 10 s (16 atoms, 120 k-points, spin-polarised, light settings) to 20 s (8 atoms, 240 k-points, spin-polarised, light settings) on 16 vCPUs, summing to 81 s.", "r²SCAN relaxation, 2 runs (8 atoms): 14 s (245 k-points, 6 steps) and 21 s (600 k-points, 4 steps) on 16 vCPUs (AMD EPYC).", "r²SCAN single point with band energies (8 atoms, 336 k-points, bands at 468 k-points): 15 s on 16 vCPUs (AMD EPYC).", "Together these used 42 vCPU-minutes."]}}